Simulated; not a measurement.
{"formula": "La2CoO4", "space_group": "I4/mmm", "property": "orbital make-up of the electronic states", "method": {"name": "r²SCAN+U (U = 2.3 eV on Co), with Löwdin's projections of the states", "program": "our DFT code", "known_error": "In our tests on eleven compounds of Cr to Ni, VASP's U, which acts on other orbitals than our DFT code's, gave the d states 1 to 9 points more of the valence edge, in one made the lowest empty state another band's, and moved the d states' centre up by up to 0.4 eV and the anion's p down by up to 0.6 in the five where those were compared, while another choice of orbitals often changes a share by 10 to 60% of itself."}, "notes": ["Our DFT code projects the states on free atoms' orbitals, made orthogonal by Löwdin's method, and our own script averages over energy, so counts and shares are approximate.", "A shell's centre is the mean energy of the middle 80% of its filled states, over all its element's atoms, and its marks are the means around their 10% and 90% points. Its count includes its share of the bonds, so a formally empty shell has one too.", "What a shell has below the lowest energy that is counted, as in the 2s bands of N, O and F, is left out, so its count can be short.", "Energies are from the valence-band top, and states are counted down to −12 eV. A shell may have gaps between its marks, so its centre is a mean and needn't be a level. Weight in a distant band can pull a mark far out, and the centre too.", "The U lowers the filled states of the shell that it acts on and raises the empty ones, so these figures depend on its size.", "The shares of the highest filled and the lowest empty state are means over any states that are degenerate with them. Those within 0.3 eV can differ, since a flatter band nearby can outweigh that state.", "The rest of the states lies in shells that aren't named, such as most elements' outer s, or in no orbital, as between the atoms. Most metals' empty p shells aren't projected on, so their neighbours' counts and shares take in part of that weight.", "The d shell of La is wide enough to take in part of the neighbours' states, so its weight in the filled states can be too high.", "The f shell of La is empty in the free atom, so its count is mixed in from other states, and its weight in the filled states depends much on the projection.", "r²SCAN puts the empty f levels of La too low, so their share of the lowest empty states can be too high.", "The remaining notes are on the crystal's structure and ground state.", "A real form can lie above another if it is made at high pressure or temperature. DFT can also misrank two forms, as r²SCAN puts rutile above anatase, and hcp Co above bcc.", "In our tests on oxides, the gap in r²SCAN with a U missed measured ones by 0.5 eV on average, and was about as often too wide as too narrow.", "r²SCAN+U can choose the wrong magnetic order, or give one to a crystal that really has none."], "caution": "The crystal's structure or ground state is in some doubt; see the notes after the results.", "structure": {"cell": {"a": 3.885, "c": 12.712}, "sites": [["La", "4e", 0, 0, 0.3623], ["Co", "2a", 0, 0, 0], ["O", "4c", 0, 0.5, 0], ["O", "4e", 0, 0, 0.1811]], "relaxed_in": "r²SCAN+U (U = 2.3 eV on Co)", "starting_structure": "a calculated one from the Materials Project"}, "values": {"filled_shells": {"La 5d": {"electrons_per_atom": 1.2, "centre_eV": -3.69, "lower_mark_eV": -5.3, "upper_mark_eV": -2.1}, "La 4f": {"electrons_per_atom": 0.2, "centre_eV": -2.8, "lower_mark_eV": -4.6, "upper_mark_eV": -1.3}, "Co 3d": {"electrons_per_atom": 7.2, "centre_eV": -2.62, "lower_mark_eV": -5.8, "upper_mark_eV": -0.3}, "O 2p": {"electrons_per_atom": 4.9, "centre_eV": -3.3, "lower_mark_eV": -5.4, "upper_mark_eV": -1.6}}, "shares_within_0.3_eV_of_the_valence_band_top_percent": {"Co 3d": 60, "O 2p": 35, "La 5d": 1, "La 4f": 1, "the rest": 2}, "shares_within_0.3_eV_of_the_conduction_band_bottom_percent": {"La 5d": 80, "La 4f": 14, "O 2p": 1, "the rest": 4}, "shares_of_the_highest_filled_state_percent": {"O 2p": 58, "Co 3d": 38, "La 4f": 1, "the rest": 4}, "shares_of_the_lowest_empty_state_percent": {"La 5d": 84, "La 4f": 11, "the rest": 5}}, "ground_state": {"method": "r²SCAN+U", "program": "our DFT code", "energy_above_hull_meV_per_atom": 26, "magnetic_order": "antiferromagnetic"}, "notes_on_the_results": {"notes": ["The remaining notes are on the crystal's structure and ground state.", "Another structure of this formula, one from the Materials Project in space group Cmce, lies 13 meV per atom below the crystal.", "The electrons with a U may settle in several states, and this is the lowest that a search found in this cell."]}, "run_times": {"this_property": ["Our DFT code, r²SCAN+U single point with density of states (14 atoms, 5×5×5 k-mesh, 1,210-point k-mesh for the density of states, spin-polarised): 45 s on 16 vCPUs (AMD EPYC)."]}}